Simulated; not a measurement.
{"formula": "SrLaCuTe2S", "space_group": "Cmcm", "property": "spin–orbit splittings at the band edges", "method": {"name": "r²SCAN with spin–orbit coupling", "program": "dft", "known_error": "In our tests on 11 semiconductors with no atom heavier than tellurium, r²SCAN's split-off energies were typically 5% under the measured ones (in Carrier and Wei, arXiv:cond-mat/0403409), while its gaps are usually too narrow, and its spin splittings have had only one test against measurement (Sakano et al., arXiv:1205.3005)."}, "notes": ["The bands, and so the gap, were made self-consistent with spin–orbit coupling, with no atom moved.", "The crystal has an inversion, which with time reversal keeps every level twofold, so no band's spins are split.", "Coordinates of k are in the reciprocal axes of the conventional cell.", "The remaining notes are on the crystal's structure and ground state.", "r²SCAN+rVV10 puts Cu's and Ag's filled d levels too high, so such a compound's gap is typically 0.6 to 1.1 eV too narrow, and can close.", "With spin–orbit coupling a gap in r²SCAN+rVV10 is usually too narrow, so it needn't be nearer the real one than the gap without."], "values": {"r²SCAN_gap_without_the_coupling_eV": 0.99, "r²SCAN_gap_with_the_coupling_eV": 0.84, "valence_top_at": "Γ", "conduction_bottom_at": "zone-boundary point k = (0, 1, 0)", "valence_spin_splitting_meV": 0, "valence_spin_splitting_coefficient_α_eV_Å": 0, "conduction_spin_splitting_meV": 0, "conduction_spin_splitting_coefficient_α_eV_Å": 0}, "structure": {"cell": {"a": 4.302, "b": 14.271, "c": 10.925}, "sites": [["Sr", "4c", 0, 0.2812, 0.25], ["La", "4a", 0, 0, 0], ["Cu", "4c", 0, 0.5253, 0.25], ["Te", "8f", 0, 0.3481, 0.5747], ["S", "4c", 0, 0.9353, 0.25]], "relaxed_in": "r²SCAN+rVV10", "starting_structure": "a calculated one from the Open Quantum Materials Database"}, "ground_state": {"method": "r²SCAN+rVV10", "program": "dft", "energy_above_hull_meV_per_atom": 84, "magnetic_order": "none"}, "notes_on_the_results": {"notes": ["Without the coupling, neither edge is a threefold level that lies clear of the other bands, so no split-off energy is given."]}, "run_times": {"this_property": ["r²SCAN single point, 2 runs (12 atoms): 11 s (48 k-points) and 13 s (108 k-points) on 4 vCPUs (AMD EPYC).", "r²SCAN single point with band energies (12 atoms, 48 k-points, bands at 53 k-points): 9 s on 16 vCPUs (AMD EPYC).", "r²SCAN single point with band energies (12 atoms, 48 k-points, bands at 21 k-points): 12 s on 4 vCPUs (AMD EPYC).", "r²SCAN+SOC single point with band energies (12 atoms, 48 k-points, with a search for the band edges over many further k-points): 13 s on 16 vCPUs (AMD EPYC).", "Together these used 8.3 vCPU-minutes."]}}